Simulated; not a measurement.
{"formula": "HgIn4As4Se", "space_group": "R3m", "property": "Seebeck coefficient against doping and temperature", "of": {"carriers": "holes"}, "method": {"name": "Boltzmann equation at a constant relaxation time, on r²SCAN's bands with spin–orbit coupling and without rVV10", "program": "The DFT code and BoltzTraP2 26.3.1", "known_error": "In our tests on six undoped semimetals at 300 K, it had the wrong sign in four, and missed the measured coefficients by 9 to 177 μV/K. In later tests with the DFT code on ScAs and WSi₂, whose bands overlap by over 1 eV, it had the right signs, and missed their small coefficients by up to 7 μV/K. In our tests on 18 doped crystals with gaps under 1 eV in r²SCAN, it missed 76 measured coefficients by 24 μV/K in the median, and nine in ten by under 100. Our checks add no k-points between the lines that a note describes, so a value can occasionally be off by several times what they show, above all where many bands cross near an edge, as in a supercell."}, "notes": ["The undoped values hang on the gap, and the coefficient above all on the assumption that electrons and holes have the same relaxation time.", "Each mass is that of one parabolic band with as many holes and the same conductivity or Seebeck coefficient. Those are of the holes alone, and count the undoped crystal's own among them.", "The values without an axis are for grains of all orientations side by side.", "While one sign of carrier conducts, the coefficient depends on how the relaxation time changes with energy, and not on its length. The second set of values has scattering in proportion to the density of states, which in doped crystals missed measurements by more, nearly always falling short, and sometimes had the wrong sign.", "Doping only moves the Fermi level in the static crystal's bands, which is crude at 10²¹ per cm³. Phonon drag and polarons are left out, and whether the crystal can be so doped or so heated isn't calculated."], "caution": "Some of these results are doubtful; see the notes after them.", "structure": {"cell": {"a": 4.304, "c": 52.931}, "sites": [["Hg", "3a", 0, 0, 0], ["In", "3a", 0, 0, 0.1972], ["In", "3a", 0, 0, 0.3978], ["In", "3a", 0, 0, 0.5965], ["In", "3a", 0, 0, 0.7975], ["As", "3a", 0, 0, 0.0483], ["As", "3a", 0, 0, 0.2471], ["As", "3a", 0, 0, 0.4477], ["As", "3a", 0, 0, 0.8474], ["Se", "3a", 0, 0, 0.6458]], "relaxed_in": "r²SCAN+rVV10", "starting_structure": "a calculated one, made by putting other elements into a structure from the Materials Project or the Crystallography Open Database and relaxing it with the learned potential PET-OMat"}, "values": {"net_doping_per_cm3": [1e+18, 1e+19, 1e+20, 1e+21], "seebeck_coefficient_microvolt_per_K": {"300 K": [-2, 173, 87, 42], "600 K": [-64, 95, 166, 80], "900 K": [-68, 6, 210, 113]}, "seebeck_coefficient_with_scattering_by_density_of_states_microvolt_per_K": {"300 K": [-94, -175, 8, 21], "600 K": [null, -100, -151, 35], "900 K": [-38, -62, -152, 22]}, "seebeck_coefficient_by_axis_microvolt_per_K": {"a": {"300 K": [null, 177, 82, 38], "600 K": [-48, 115, 160, 75], "900 K": [-55, 27, 206, 109]}, "c": {"300 K": [-71, null, 115, 53], "600 K": [-105, 18, 196, 96], "900 K": [-101, -52, 226, 126]}}, "conductivity_over_relaxation_time_1e18_per_ohm_m_s": {"300 K": [null, 0.66, 4.0, 33], "600 K": [0.99, 0.87, 3.9, 33], "900 K": [2.0, 1.6, 3.9, 32]}, "conductivity_over_relaxation_time_by_axis_1e18_per_ohm_m_s": {"a": {"300 K": [null, 0.86, 5.2, 38], "600 K": [1.1, 1.0, 4.8, 37], "900 K": [2.1, 1.8, 4.7, 37]}, "c": {"300 K": [0.18, null, 1.7, 23], "600 K": [0.81, 0.53, 1.9, 23], "900 K": [1.7, 1.3, 2.2, 23]}}, "undoped_seebeck_coefficient_microvolt_per_K": {"300 K": null, "600 K": -77, "900 K": -74}, "undoped_seebeck_coefficient_with_scattering_by_density_of_states_microvolt_per_K": {"300 K": null, "600 K": -41, "900 K": -35}, "undoped_seebeck_coefficient_by_axis_microvolt_per_K": {"a": {"300 K": null, "600 K": -64, "900 K": -62}, "c": {"300 K": -111, "600 K": -109, "900 K": -104}}, "undoped_conductivity_over_relaxation_time_1e18_per_ohm_m_s": {"300 K": 0.38, "600 K": 1.1, "900 K": 2.1}, "undoped_conductivity_over_relaxation_time_by_axis_1e18_per_ohm_m_s": {"a": {"300 K": null, "600 K": 1.2, "900 K": 2.2}, "c": {"300 K": 0.28, "600 K": 0.92, "900 K": 1.8}}, "undoped_carriers_of_each_sign_per_cm3": {"300 K": 4.3e+17, "600 K": 1.9e+18, "900 K": 5e+18}, "fermi_level_below_the_valence_band_top_eV": {"300 K": [-0.03, 0.03, 0.13, 0.39], "600 K": [-0.12, -0.04, 0.1, 0.38], "900 K": [-0.19, -0.12, 0.06, 0.36]}, "conductivity_mass_in_electron_masses": {"300 K": [null, 0.45, 0.7, 0.86], "600 K": [0.6, 0.62, 0.74, 0.87], "900 K": [0.72, 0.72, 0.78, 0.87]}, "seebeck_mass_in_electron_masses": {"300 K": [0.39, 0.45, 0.66, 1.4], "600 K": [0.62, 0.64, 0.8, 1.4], "900 K": [0.84, 0.85, 0.96, 1.4]}, "highest_power_factor_over_relaxation_time_1e10_W_per_m_K2_s": {"300 K": null, "600 K": 21, "900 K": 41}, "doping_at_that_power_factor_per_cm3": {"300 K": null, "600 K": 1e+21, "900 K": 1e+21}, "seebeck_coefficient_at_that_power_factor_microvolt_per_K": {"300 K": null, "600 K": 80, "900 K": 113}, "with_a_coefficient_of_at_least_100_microvolt_per_K": {"highest_power_factor_over_relaxation_time_1e10_W_per_m_K2_s": {"300 K": null, "600 K": 19}, "doping_at_that_power_factor_per_cm3": {"300 K": null, "600 K": 6e+20}, "seebeck_coefficient_at_that_power_factor_microvolt_per_K": {"300 K": null, "600 K": 100}}, "gap_of_these_bands_eV": 0.0}, "ground_state": {"method": "r²SCAN+rVV10", "program": "dft", "energy_above_hull_meV_per_atom": 10, "magnetic_order": "none"}, "notes_on_the_results": {"notes": ["The undoped crystal's own electrons and holes change the coefficient by 10 μV/K or more up to 10¹⁹ per cm³ at 300 K, up to 10¹⁹ at 600 K and up to 10²⁰ at 900 K, and the second set's often at heavier doping and lower temperature too. Those values, of which some even have their sign reversed, hang on the gap, and on giving electrons and holes the same relaxation time. r²SCAN can close a real gap.", "The bands have next to no gap or overlap, against a gap or overlap of under 0.05 eV without spin–orbit coupling. A narrow gap or an overlap can change much with the method, and these results with it.", "The sums count the calculated bands' states within 1.2 eV of the band edges, with BoltzTraP2's limit on the Fermi function's argument (fd._FD_XMAX) set to 60. For the second set, our script finds the mean squared velocity at each energy in bins of 0.005 meV, on up to eight randomly shifted k-meshes.", "BoltzTraP2 interpolated the bands from 620 k-points that symmetry leaves distinct, and misses further points near the edges by about 3 meV. The crystal's lattice planes lie up to 17.6 Å apart, so each k-point near a band edge was put on a line of 16 across the zone, at right angles to those planes. As a check, the sums were repeated with lines of half as many, and with a Fourier series that is smoother from one line to the next, and on a coarser mesh of the interpolated bands, each time with other random shifts. That changes the given tables of Seebeck coefficients and conductivities by 5% or less, with a coefficient's size taken as at least 86 μV/K and at most 500. Any that it changes by over 5%, or doesn't give, is null, as is an axis's coefficient wherever its conductivity is. So is any mass or power factor that rests on one, or itself changes by over 10%, or whose best doping isn't settled.", "If the real crystal has a gap, even HSE06 may leave it too narrow or closed, since the structure was relaxed without one, which can move the bonds that set it.", "The highest power factor is sought among the dopings of 10¹⁷ to 10²¹ per cm³ that give the coefficient the carriers' own sign, and leave the Fermi level within 0.5 eV of the gap. At 600 and 900 K it is still rising at one of those limits. At 600 K its coefficient is under 100 μV/K in size, so the carriers' own conduction of heat would leave a poor thermoelectric.", "The remaining notes are on the crystal's structure and ground state.", "The ground state's bands, in r²SCAN+rVV10, touch or overlap only slightly, and that functional can close a real gap."]}, "run_times": {"this_property": ["r²SCAN single point, 2 runs (10 atoms): 14 s (49 k-points) and 35 s (361 k-points) on 4 vCPUs (AMD EPYC).", "r²SCAN single point with band energies, 2 runs (10 atoms, 196 k-points): 16 s (bands at 88 k-points) and 42 s (bands at 280 k-points) on 16 vCPUs (AMD EPYC).", "r²SCAN single point with band energies (10 atoms, 196 k-points, bands at 3 k-points): 23 s on 4 vCPUs (AMD EPYC).", "r²SCAN+SOC single point with band energies, 7 runs (10 atoms, 200 k-points): from 27 s (bands at 3 k-points) to 4.0 min (bands at 177 k-points) on 16 vCPUs, summing to 14 min.", "BoltzTraP2, band interpolation and Boltzmann transport, 4 runs (10 atoms, 26 bands): from 62 s to 1.8 min (both of those: 620 irreducible k-points) on 4 vCPUs (AMD EPYC), summing to 5.0 min.", "Together these used 4.5 vCPU-hours."]}}